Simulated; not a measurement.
{"formula": "MgHgCd2Se4", "space_group": "I-42m", "property": "point defect", "of": {"defect": "Mg vacancy"}, "method": {"name": "DD-RSH-CAM supercell at one k-point, with the atoms held where r²SCAN+rVV10 left them after a search in PBEsol, and corrected for its size", "program": "VASP 6.6.1, with our DFT code for the band gap and the permittivities, and pydefect 0.10.1 for the correction", "known_error": "This sort of defect wasn't checked systematically, but donors' levels deeper than 0.1 eV were 0.4 eV from measured ones on average, and anion vacancies' 0.2 eV."}, "notes": ["Charges from +4 to −2 were calculated, in a supercell of 48 atoms whose images lie 11.3 Å apart. There, at one mean-value k-point, away from Γ, VASP relaxed 39 defect structures with PBEsol, and then, with r²SCAN+rVV10, the best at each charge that the defect held. A relaxation stops, often at its first step in the second functional, once it is predicted to gain under 4 meV more in the first or 8 meV in the second, and that gain is counted. One that runs out of steps may have up to 50 meV left. The size correction (after Kumagai and Oba) uses a static permittivity of 10.7 to 11.7 by axis.", "Only the nearest neighbours are listed, so longer bonds may be left out.", "The remaining notes are on the crystal's structure and ground state.", "Without spin–orbit coupling, a narrow gap in r²SCAN+rVV10 of a compound of Sb, Te, Hg or Tl can be too wide as well as too narrow.", "With spin–orbit coupling a gap in r²SCAN+rVV10 is usually too narrow, so it needn't be nearer the real one than the gap without."], "caution": "Some of these results are doubtful; see the notes after them.", "structure": {"cell": {"a": 6.058, "c": 12.167}, "sites": [["Mg", "2a", 0, 0, 0], ["Hg", "2b", 0, 0, 0.5], ["Cd", "4d", 0, 0.5, 0.25], ["Se", "8i", 0.2424, 0.2424, 0.1233]], "relaxed_in": "r²SCAN+rVV10", "starting_structure": "a calculated one from the Alexandria database"}, "values": {"host_band_gap_eV": 2.11, "stable_charges": [4, 2, 0, -2], "transition_levels": [{"charges": "+4/+2", "above_valence_band_eV": 0.26, "below_conduction_band_eV": 1.85}, {"charges": "+2/0", "above_valence_band_eV": 0.87, "below_conduction_band_eV": 1.24}, {"charges": "0/-2", "above_valence_band_eV": 1.3, "below_conduction_band_eV": 0.81}]}, "ground_state": {"method": "r²SCAN+rVV10", "program": "our DFT code", "energy_above_hull_meV_per_atom": 18, "magnetic_order": "none"}, "notes_on_the_results": {"notes": ["VASP then ran DD-RSH-CAM on eight of the defect's structures and on the perfect cell, with the atoms held. Those are the states that were stable in r²SCAN or might become so, and the hybrid hasn't tested any other charge. The valence-band top is the perfect cell's highest level, moved by r²SCAN's step from its k-point to the true top, and the gap of 2.1 eV is DD-RSH-CAM's by our DFT code. These values leave out spin–orbit coupling, which narrows the ground state's gap by 0.10 eV. DD-RSH-CAM's share of exact exchange falls from 100% at short range to 15% at long range, which is the inverse of the crystal's electronic permittivity, and is half way between at 0.4 Å.", "As the Fermi level rises through the gap, the defect's charge goes from +4 to +2, then 0, then −2. (+4/+2) lies 0.26 eV above the valence-band top and 1.85 eV below the conduction-band bottom. It takes more than one electron at once (negative U), and there the charge +3 lies 0.11 eV higher. (+2/0) lies 0.87 eV above the valence-band top and 1.24 eV below the conduction-band bottom. It takes more than one electron at once (negative U), and there the charge +1 lies 0.51 eV higher. (0/−2) lies 1.30 eV above the valence-band top and 0.81 eV below the conduction-band bottom. It takes more than one electron at once (negative U), and there the charge −1 lies 0.34 eV higher.", "Counting from the valence-band top, the study from r²SCAN+rVV10's energies, in HSE06's gap of 1.6 eV, has (+2/0) at 0.44 eV; (0/−2) at 0.84 eV. That puts (+2/0) 1.17 eV and (0/−2) 0.77 eV below HSE06's conduction-band bottom.", "At a charge of −2, its 4 nearest Se (at first 2.56 Å away) move about 0.25 Å inwards. At a charge of 0, its 4 nearest Se (at first 2.56 Å away) move by 0.2 to 0.6 Å inwards, and two Se have formed a bond of 2.41 Å. At a charge of +2, its 4 nearest Se (at first 2.56 Å away) move about 0.55 Å inwards, and 4 atoms have between them formed 2 Se–Se bonds of 2.41 Å. At a charge of +4, one Se atom nearby moves 2.1 Å towards the site, and then has 2 Se at 2.29 to 2.41 Å, while one other Se atom moves 1.9 Å towards the site, and 4 atoms have between them formed 3 Se–Se bonds of 2.29 to 2.42 Å.", "At a charge of +4, DD-RSH-CAM leaves a force of 0.8 eV/Å, net of any in the perfect cell, on an atom, so that state might gain up to some tenths of an eV by relaxing.", "At a charge of 0 or above, the vacancy's holes can bond the anions around it in many ways. So further starting structures brought those anions together, or moved one towards the empty site. The most promising new structures, if any, were also relaxed in r²SCAN+rVV10, and count where it finds them clearly lower. A still lower one isn't ruled out. That near the valence-band top, and at so high a charge, (+4/+2) may not lie in the gap at all, given the error of the correction for the cell's size."]}, "run_times": {"this_property": ["Our DFT code, r²SCAN DFPT permittivity and Born charges with their ground state (8 atoms, 5×5×5 k-mesh, 8×8×8 k-mesh for the density and further k-points of its own for the field's response): 44 s on 16 vCPUs (AMD EPYC).", "Our DFT code, RPA@r²SCAN dielectric matrix at one q-point with its ground state (8 atoms, 4 k-points, 931 empty bands, 150 eV screening cutoff): 18 s on 16 vCPUs (AMD EPYC).", "Our DFT code, DD-RSH-CAM single point (8 atoms, 75 k-points): 58 s on 16 vCPUs (AMD EPYC).", "Our DFT code, r²SCAN single point, 2 runs (8 atoms): 9 s (75 k-points) and 14 s (200 k-points) on 4 vCPUs (AMD EPYC).", "Our DFT code, r²SCAN single point with band energies, 3 runs (8 atoms, 75 k-points): from 8 s (bands at 4 k-points) to 16 s (bands at 49 k-points) on 4 vCPUs (AMD EPYC), summing to 36 s.", "Our DFT code, HSE06 single point (8 atoms, 75 k-points): 49 s on 16 vCPUs (AMD EPYC).", "Our DFT code, r²SCAN DFPT Γ-point phonons, permittivity and Born charges with their ground state (8 atoms, 5×5×5 k-mesh, 8×8×8 k-mesh for the density and further k-points of its own for the field's response): 88 s on 16 vCPUs (AMD EPYC).", "pydefect, finite-size charge corrections, 50 runs: 2 to 3 s each on 4 vCPUs, summing to 1.8 min.", "Its runs, timed or not, include those on the perfect crystal, and the semilocal search for the defect's structures."]}}